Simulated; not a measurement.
{"property": "XPS core-level shifts at a defect", "host": "crystalline InGaZnO₄, with Ga and Zn ordered in rows", "formula": "InGaZnO4", "space_group": "P2/m", "defect": "Hf on a site of In next to an interstitial O", "symbol": "Hf_In–O_i(-1)", "charge": -1, "series": ["Core-level shifts of Hf in crystalline InGaZnO₄, with Ga and Zn ordered in rows", "Core-level shifts of the host's atoms around a guest on a site of In next to an interstitial O in crystalline InGaZnO₄, with Ga and Zn ordered in rows"], "method": "Every value is calculated by DFT, and not measured, in the plane-wave PAW program VASP 6.6.1. The cell has 168 sites, on a lattice from r²SCAN in our DFT code, with one mean-value k-point, a cutoff of 410 eV, a finer grid for the density than usual and the PAW files Ga_d_GW, Hf_sv_GW, In_d, O and Zn. The start is the lowest state of this charge in an earlier search of many sites, shapes and spins, in r²SCAN and HSE06. Its relaxation is in the meta-GGA r²SCAN, as a closed shell. That state's bonds, charges and core levels are used to choose at most three atoms, within 5.5 Å of the defect. On that structure, r²SCAN, the screened hybrid HSE06 and the GGA PBEsol give each one's binding energy as the difference of two total energies (ΔSCF), without and with a whole core hole. Its electron leaves the cell, the valence electrons relax, and the atoms and the other core electrons are held. The hole has no spin, and there is no spin–orbit coupling. Such an energy holds a constant of the PAW file, so only its shift is given, from a reference in the same supercell. Our own code aligns each cell with the perfect one by its far atoms' core levels, and takes out the potential of a charged defect's images, as Kumagai and Oba's point charges (Phys. Rev. B 89, 195205) in the crystal's calculated static permittivity. Bader charges are from critic2, with the smooth valence density summed in the whole density's basins, so they can differ from all-electron ones. The warm-ups start from neutral atoms' density, which in a charged cell draws a harmless warning from VASP's mixer (BRMIX).", "definitions": "A positive shift is to a higher binding energy. It's that between two peaks of one sample, with one Fermi level, in the limit of few defects. A defect that moves the Fermi level also moves all the peaks together, which isn't counted. A charged defect's own potential is counted, with no screening by free carriers or by a nearby defect of the other sign. The initial-state part is from the Kohn–Sham core level in the ground state, and the screening part is the rest, which is negative where the electrons screen the hole better than at the reference. The final state is the one that an SCF with a closed shell reached, and there are no satellites, widths or intensities. Few atoms lie beside a dilute defect, so a shift doesn't show that its peak could be seen. A small v is a vacancy.", "lab_check": "This method missed its lab check, whose mark was a mean miss of 25%. On 36 shifts of a host's atom with one or two known bonds changed, r²SCAN's mean miss was 0.63 eV, or 56% of the measured shifts' mean size (59% in HSE06 and 52% in PBEsol). Of the 34 that were measured at 0.3 eV or more, it gave 33 the right sign and 1 almost no shift, but it gave the smaller shift of Si–H in silicon the wrong sign. All are lines of O, C, Si, Ge or As, so no metal's line was checked, and none was measured at a lone defect in a bulk crystal. They are of the same bond at a surface, at an interface or in a film, where its strain, screening and charge differ. Our shift was too large in 13 of the 14 where our defect was charged (mostly O–H), and too small in 15 of the 22 where it was neutral. On 6 shifts between two forms of a guest, mostly in heavily doped or implanted samples, r²SCAN's mean miss was 2.55 eV (89%), with every sign right. Most of that miss is from two shifts in SiO₂ between forms of opposite charge, which it made about 2.5 times too large.", "known_error": "In our tests in r²SCAN, a cell about twice as large moved 35 shifts at 16 charged defects by a mean 0.02 eV (1.5% of their mean size) and at most 0.08, and 12 shifts at 6 neutral ones by a mean 0.04 eV (6%) and at most 0.15, at a deep defect in silicon. A cutoff of 600 eV with harder PAW files for the light elements moved 20 shifts by a mean 0.01 eV (0.7%). Like atoms' core levels in the perfect cells differ by up to 0.04 eV, and mostly by under 0.01, so a shift of under 0.1 eV means little. Searching 61 defects again, with three times the random moves, found a lower state at 7 of their 183 stable charges (4%).", "notes": ["In our tests on a few gas molecules, this PAW file for Hf, with its frozen core, made Hf 4f shifts from the HfO₂ molecule's line about 0.3 eV (19%) larger than all-electron ΔSCF's in PySCF."], "lines": [{"line": "Hf 4f", "atom": "Hf3", "which": "the defect's own Hf", "neighbours_in_r²SCAN": "7 O at 2.04 to 2.26 Å", "Bader_charge_in_r²SCAN_e": 2.62, "against": "the line of Hf_Ga(+1) in the same crystal", "shift_eV": {"r²SCAN": -0.71, "HSE06": -0.77, "PBEsol": -0.69}, "agreement_between_methods": "The three methods agree on the sign. They span 0.08 eV, or 11% of their mean size.", "parts_in_r²SCAN_eV": {"initial_state": -0.6, "screening": -0.11}, "alignment_and_images_included_in_r²SCAN_eV": -0.58, "reference_sites_in_r²SCAN": [{"neighbours": "5 O at 1.95 to 2.18 Å", "Bader_charge_e": 2.54}]}, {"line": "O 1s", "atom": "O2", "which": "part of the defect itself, on no site of O's own or sharing one", "neighbours_in_r²SCAN": "1 Hf at 2.04 Å, 2 Zn at 2.04 to 2.58 Å, 1 In at 2.06 Å and 4 O at 2.40 to 2.55 Å", "Bader_charge_in_r²SCAN_e": -1.26, "against": "the mean line of O's sites in the perfect crystal", "shift_eV": {"r²SCAN": -1.81, "HSE06": -1.82, "PBEsol": -1.7}, "agreement_between_methods": "The three methods agree on the sign. They span 0.12 eV, or 7% of their mean size.", "parts_in_r²SCAN_eV": {"initial_state": -1.75, "screening": -0.06}, "alignment_and_images_included_in_r²SCAN_eV": -0.24, "reference_sites_in_r²SCAN": [{"share": 0.25, "neighbours": "2 Ga at 1.88 to 2.15 Å and 2 Zn at 1.97 to 1.98 Å", "Bader_charge_e": -1.3, "shift_from_the_mean_eV": 0.07}, {"share": 0.25, "neighbours": "2 Ga at 1.89 to 1.90 Å and 2 Zn at 1.99 to 2.34 Å", "Bader_charge_e": -1.3, "shift_from_the_mean_eV": 0.27}, {"share": 0.25, "neighbours": "1 Zn at 1.98 Å and 3 In at 2.15 to 2.17 Å", "Bader_charge_e": -1.28, "shift_from_the_mean_eV": -0.24}, {"share": 0.25, "neighbours": "1 Ga at 1.94 Å and 3 In at 2.21 to 2.23 Å", "Bader_charge_e": -1.3, "shift_from_the_mean_eV": -0.1}]}, {"line": "Zn 2p", "atom": "Zn4", "which": "of the Zn at and around the defect, the one with the largest initial-state shift, which is on or near a site of its own, 1.9 Å from the nearest part of the defect", "neighbours_in_r²SCAN": "6 O at 2.02 to 2.45 Å", "Bader_charge_in_r²SCAN_e": 1.36, "against": "the line of Zn in the perfect crystal", "shift_eV": {"r²SCAN": -0.59, "HSE06": -0.63, "PBEsol": -0.6}, "agreement_between_methods": "The three methods agree on the sign. They span 0.04 eV, or 7% of their mean size.", "parts_in_r²SCAN_eV": {"initial_state": -0.63, "screening": 0.04}, "alignment_and_images_included_in_r²SCAN_eV": -0.24, "reference_sites_in_r²SCAN": [{"neighbours": "5 O at 1.97 to 2.34 Å", "Bader_charge_e": 1.33}]}], "structure_in_r²SCAN": {"shape": "One O lies between the sites, with 2 Zn at 2.02 to 2.60 Å, 1 Hf at 2.04 Å, 1 In at 2.05 Å and 4 O at 2.40 to 2.56 Å. One O lies between the sites, with 1 Hf at 2.04 Å, 2 Zn at 2.04 to 2.58 Å, 1 In at 2.06 Å and 4 O at 2.40 to 2.55 Å. One Hf lies 0.33 Å from a 6-fold site of In, with 7 O at 2.04 to 2.26 Å. A 4-fold site of O is empty, 1.32 Å from the O, 1.36 Å from the O and 1.91 Å from the Hf. The empty site of O is of kind 3 of 4, which has 1 Zn at 1.98 Å and 3 In at 2.15 to 2.17 Å in the perfect crystal. The site of In that holds Hf is of kind 2 of 2, which has 6 O at 2.15 to 2.21 Å in the perfect crystal.", "largest_force_eV_per_Å": 0.03, "triplet_above_the_closed_shell_at_this_structure_and_k_point_eV": 2.12, "nearest_and_most_shifted_atoms": {"columns": "atom, x, y and z (Å from the defect's middle), Bader charge (e), and initial-state shift (eV; Hf 4f, In 3d, O 1s and Zn 2p) from its own site in the perfect crystal, or for one of the defect's own atoms from its reference", "rows": ["O1 0.415 -1.136 -0.348 -1.27 -1.73", "O2 -0.758 0.958 -0.349 -1.26 -1.75", "Hf3 0.937 0.531 0.709 +2.62 -0.60", "Zn4 -0.593 -0.347 -1.906 +1.36 -0.63", "In5 -0.545 -2.386 0.968 +1.90 -0.27", "In6 -2.330 0.706 0.958 +1.90 -0.23", "O7 2.800 -0.257 -0.134 -1.32 -0.45", "O8 1.211 2.536 -0.149 -1.32 -0.46", "O9 -0.490 1.500 2.125 -1.32 -0.36", "O10 1.070 -1.195 2.127 -1.32 -0.37", "O11 2.575 1.472 1.953 -1.31 -0.50", "O12 -2.418 2.756 0.019 -1.26 -0.66", "O13 1.195 -3.474 0.031 -1.27 -0.66", "Zn14 -2.214 2.416 -1.903 +1.35 -0.31", "Zn15 0.984 -3.155 -1.888 +1.34 -0.29", "O16 -2.181 -1.265 1.857 -1.28 +0.02", "O17 1.176 0.677 -2.319 -1.31 -0.51"]}, "references": {"Hf_Ga(+1)": "One Hf lies on a 5-fold site of Ga, with 5 O at 1.95 to 2.18 Å."}, "primitive_cell_Å": ["6.6346 0.0248 0.0275", "-1.6479 2.8543 0.0000", "1.6985 0.9806 8.6074"], "supercell_matrix": [[-2, -3, 1], [0, 3, -1], [-1, -3, -1]], "nearest_image_Å": 13.2}, "run_times": ["r²SCAN relaxation in VASP, with core levels and a triplet's single point, 2 runs (168 to 169 atoms): 1,854 to 1,964 s each on 16 vCPUs (AMD EPYC).", "r²SCAN relaxation of the perfect cell in VASP, with core levels (168 atoms): 1,183 s on 16 vCPUs (AMD EPYC).", "r²SCAN single point in VASP, and its Bader charges in critic2, 3 runs (168 to 169 atoms): 544 to 760 s each on 16 vCPUs (AMD EPYC).", "r²SCAN single points without a core hole and with each, in VASP, from a semilocal warm-up, 4 runs (168 to 169 atoms): 1,094 to 5,314 s each on 16 vCPUs (AMD EPYC).", "HSE06 single point without a core hole, in VASP, from a semilocal warm-up, 3 runs (168 to 169 atoms): 2,836 to 3,777 s each on 16 vCPUs (AMD EPYC).", "HSE06 single point with a core hole, in VASP, from a semilocal warm-up, 9 runs (168 to 169 atoms): 2,747 to 4,343 s each on 16 vCPUs (AMD EPYC, Intel Xeon).", "PBEsol single points without a core hole and with each, in VASP, from a semilocal warm-up, 4 runs (168 to 169 atoms): 739 to 3,202 s each on 16 vCPUs (AMD EPYC, Intel Xeon).", "PBEsol single point without a core hole, in VASP, from a semilocal warm-up (168 atoms): 293 s on 16 vCPUs (AMD EPYC)."]}